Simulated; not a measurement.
{"formula": "Fe2PtAl", "space_group": "P4/mmm", "property": "relaxed structure and formation energy", "method": {"name": "r²SCAN", "program": "dft", "known_error": "On magnetic metals in our tests, it missed measured formation enthalpies by 0.08 eV per atom and volumes by 2% on average. Its competing phases and elements may have used any of our builds. Put on one zero, their energies agreed within 0.13 meV per atom in nine of ten, but about one magnetic run in fifty ended in another state."}, "notes": ["A learned potential took the relaxation's first steps, and DFT finished it. No distortion of lower symmetry was looked for, except any that an order of spins or orbitals brings, so the crystal may be unstable against one.", "The values with spin–orbit coupling rest on a further run, with no atom moved and the spins started along c. All the others leave it out.", "The hull is built from a list of measured and predicted phases of these elements, in the same method. Most of those were relaxed by a learned potential and then loosely by DFT, which in a few left the potential's cell as it was.", "In our tests the cohesive energies of 22 transition metals missed by 0.4 eV per atom on average, and a compound carries its elements' errors in proportion.", "The states at the Fermi level are averaged over about 0.1 eV.", "The formation energy is relative to ferromagnetic bcc Fe, fcc Pt and fcc Al.", "Our list of phases has no other structure of this formula, so none was compared.", "r²SCAN puts the magnetic metals Cr, Fe and Co too low in energy beside many of their compounds, so one that has been made can seem unstable, most of all where that element is among its competing phases. In our tests, the formation energies of CoSb, Co₂P, Zr₂Co, HfCo₂, FeGe, FeSi and Cr₃Si lay about 0.1 to 0.2 eV per atom above measured ones, but those of Pt's alloys with Cr or Fe (CrPt₃, FePt, FePt₃ and Fe₃Pt) lay about as far below.", "r²SCAN can give a metal moments that are too large, or that the real one lacks, and can choose the wrong order."], "structure": {"cell": {"a": 3.641, "c": 4.003}, "sites": [["Fe", "2e", 0, 0.5, 0.5], ["Pt", "1a", 0, 0, 0], ["Al", "1c", 0.5, 0.5, 0]], "relaxed_in": "r²SCAN", "before_relaxation": {"source": "a calculated one from the Alexandria database", "space_group": "P4/mmm", "cell": {"a": 3.64, "c": 4.016}, "sites": [["Fe", "2e", 0, 0.5, 0.5], ["Pt", "1a", 0, 0, 0], ["Al", "1c", 0.5, 0.5, 0]]}}, "values": {"formation_energy_eV_per_atom": -0.47, "energy_above_hull_meV_per_atom": 85, "cohesive_energy_eV_per_atom": 5.12, "band_gap_eV": 0.0, "states_at_fermi_level_per_eV_per_atom": 0.55, "unenhanced_sommerfeld_coefficient_mJ_per_K2_per_mol_of_atoms": 1.29, "density_g_per_cm3": 10.45, "volume_Å3_per_atom": 13.26, "magnetic_order": "ferromagnetic", "kind_of_order_is_decided_in_this_method": true, "net_moment_μB_per_formula_unit": 5.46, "formation_energy_with_spin_orbit_eV_per_atom": -0.464, "band_gap_with_spin_orbit_eV": 0.0, "states_at_fermi_level_with_spin_orbit_per_eV_per_atom": 0.58, "dimensions_of_bonding": 3, "is_polar": false, "nearest_neighbours_Å": {"Fe–Fe": 2.57, "Pt–Al": 2.57}, "neighbours": {"Fe": "4 Fe at 2.57 Å, 4 Pt at 2.71 Å and 4 Al at 2.71 Å [cuboctahedron]", "Pt": "4 Al at 2.57 Å and 8 Fe at 2.71 Å [cuboctahedron]", "Al": "4 Pt at 2.57 Å and 8 Fe at 2.71 Å [cuboctahedron]"}, "shortest_distances_of_other_pairs_Å": {"Pt–Pt": 3.64, "Al–Al": 3.64}, "lowest_mixture_of_other_formulas": [{"formula": "PtAl", "space_group": "P2_13", "share_of_atoms": 0.5, "formation_energy_eV_per_atom": -1.11, "structure_is_from": "the Materials Project"}, {"formula": "Fe", "share_of_atoms": 0.5}], "energy_above_that_mixture_meV_per_atom": 85}, "run_times": {"relaxation_and_ground_state": ["The learned potential PET-OMat, first guess at the structure, which DFT may not use (4 atoms): 8 s on 4 vCPUs (AMD EPYC).", "r²SCAN single point, 13 runs: from 7 s (4 atoms, 192 k-points, spin-polarised) to 32 s (16 atoms, 216 k-points, spin-polarised, light settings) on 4 vCPUs (Intel Xeon), summing to 4.3 min.", "r²SCAN single point, 2 runs (16 atoms, spin-polarised): 18 s (256 k-points, light settings) and 37 s (972 k-points) on 16 vCPUs (Intel Xeon).", "r²SCAN relaxation (4 atoms, 700 k-points, spin-polarised, 5 steps): 19 s on 4 vCPUs (Intel Xeon).", "r²SCAN relaxation, 4 runs (spin-polarised): from 8 s (8 atoms, 384 k-points, 6 steps) to 22 s (4 atoms, 3,920 k-points, 5 steps) on 16 vCPUs, summing to 52 s.", "r²SCAN single point (4 atoms, 810 k-points, spin-polarised, light settings): 26 s on 4 vCPUs (Intel Xeon).", "r²SCAN relaxation, 2 runs (4 atoms, 686 k-points, spin-polarised): 14 s (2 steps) and 54 s (9 steps) on 16 vCPUs (Intel Xeon).", "r²SCAN single point with band energies (4 atoms, 3,888 k-points, bands at 354 k-points, spin-polarised): 13 s on 16 vCPUs (Intel Xeon).", "r²SCAN single point with density of states (4 atoms, 2,662 k-points, spin-polarised): 32 s on 4 vCPUs (Intel Xeon).", "r²SCAN+SOC single point with density of states (4 atoms, 2,662 k-points): 27 s on 16 vCPUs (Intel Xeon).", "Together these used 80 vCPU-minutes."]}}